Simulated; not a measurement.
{"formula": "AgTeSe2", "space_group": "I4mm", "property": "electric field gradients and quadrupole couplings", "method": {"name": "r²SCAN", "program": "dft", "known_error": "In our tests on 74 crystals, 83 quadrupole couplings of various elements lay typically 10% from the measured ones, and within 25% four times in five, though small ones can be far off."}, "notes": ["The gradients are for atoms at rest. Vzz is the tensor's principal value of largest size. A site's number counts its element's sites in the structure's order.", "Spin–orbit coupling is left out, which can move the gradients at and beside Te. In our tests it moved some heavy elements' by next to nothing, and Bi's in Bi₂Se₃ by over half."], "caution": "Some of these results are doubtful; see the notes after them.", "structure": {"cell": {"a": 4.113, "c": 11.483}, "sites": [["Ag", "2a", 0, 0, 0], ["Te", "2a", 0, 0, 0.2616], ["Se", "2a", 0, 0, 0.4917], ["Se", "2a", 0, 0, 0.7546]], "relaxed_in": "r²SCAN", "starting_structure": "a calculated one from the Alexandria database"}, "values": {"sites": {"Ag": {"Vzz_1e21_V_per_m2": 3.95, "asymmetry": 0.0, "Vzz_axis": "along c (along its bonds to Se and Te)"}, "Te": {"Vzz_1e21_V_per_m2": 0.57, "asymmetry": 0.0}, "Se1": {"Vzz_1e21_V_per_m2": 43.4, "asymmetry": 0.0}, "Se2": {"Vzz_1e21_V_per_m2": -27.8, "asymmetry": 0.0}}}, "ground_state": {"method": "r²SCAN", "program": "dft", "energy_above_hull_meV_per_atom": 69, "magnetic_order": "none"}, "notes_on_the_results": {"notes": ["By Löwdin's projections, Ag's d orbitals hold 9.88 electrons, and dxy + dx²−y² − (dxz + dyz)/2 − dz² is +0.02, with z along the axis of Vzz. These counts move charge from anions to cations, so they compare only between sites with like neighbours, and to about 0.03 electron. A positive imbalance makes Vzz more positive, but uneven p orbitals, which aren't counted, often outweigh it.", "At Te, Se1 and Se2, a coarser mesh of k-points may change the gradient by up to a quarter, or by 0.04 × 10²¹ V/m² where it is small.", "The remaining notes are on the crystal's structure and ground state.", "The crystal's relaxation began in space group Imm2 with 4 atoms in the primitive cell, and ended within 0.03 Å of the higher symmetry of space group I4mm.", "Another structure of this formula, one from Alexandria in space group P4/mmm, lies 19 meV per atom below the crystal."]}, "run_times": {"this_property": ["r²SCAN single point with electric field gradients (4 atoms, 10,800 k-points): 48 s on 16 vCPUs (Intel Xeon).", "r²SCAN single point with electric field gradients (4 atoms, 4,000 k-points): 48 s on 4 vCPUs (Intel Xeon).", "r²SCAN single point (4 atoms, 2,048 k-points): 41 s on 4 vCPUs (Intel Xeon).", "Together these used 19 vCPU-minutes."]}}